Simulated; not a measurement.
{"formula": "Sc2FeGa", "space_group": "P4/mmm", "property": "magnetic ground state among collinear orders", "method": {"name": "r²SCAN", "program": "dft", "known_error": "On metals of V to Ni other than oxides and halides in our tests, it told rightly whether a magnet has a net moment or is an antiferromagnet in 82 of 96, made strong magnets' net moments 14% too large on average, and gave moments to 13 of 22 that have no magnetic order. Its competing phases and elements may have used any of our builds. Put on one zero, their energies agreed within 0.13 meV per atom in nine of ten, but about one magnetic run in fifty ended in another state."}, "notes": ["The moments are spins alone, and a site's is that within a sphere whose radius is about 0.4 of its atom's shortest bond.", "r²SCAN puts the magnetic metals Cr, Fe and Co too low in energy beside many of their compounds, so one that has been made can seem unstable, most of all where that element is among its competing phases.", "Plain r²SCAN's moments in the antiferromagnetic metals that we tested were about right where the measured ones are large, but 1 to 2 μB too high where those are about 2 μB or less. Plain r²SCAN also gives moments, small or large, to many metals that have no magnetic order."], "caution": "Some of these results are doubtful; see the notes after them.", "values": {"magnetic_order": "antiferromagnetic", "kind_of_order_is_decided_in_this_method": true, "net_moment_μB_per_formula_unit": 0.0, "site_moments_μB": {"Sc": [0.29, -0.29], "Fe": [2.43, -2.43]}, "list_of_orders": [{"order": "parallel spins", "energy_meV_per_magnetic_atom": 0}, {"order": "the ground state's order (spins opposed in none of the Fe–Fe pairs at 3.29 Å and all at 6.51 Å)", "energy_meV_per_magnetic_atom": 4.2}, {"order": "spins opposed in 1/4 of the Fe–Fe pairs at 3.29 Å and all at 6.51 Å", "energy_meV_per_magnetic_atom": 91}, {"order": "spins opposed in half of the Fe–Fe pairs at 3.29 Å and all at 6.51 Å", "energy_meV_per_magnetic_atom": 108}, {"order": "spins opposed in all of the Fe–Fe pairs at 3.29 Å and none at 6.51 Å (1.3 μB on Fe)", "energy_meV_per_magnetic_atom": 142}]}, "structure": {"cell": {"a": 3.256, "c": 6.688}, "sites": [["Sc", "2g", 0, 0, 0.2335], ["Fe", "1c", 0.5, 0.5, 0], ["Ga", "1d", 0.5, 0.5, 0.5]], "relaxed_in": "r²SCAN", "starting_structure": "a calculated one from the Alexandria database"}, "ground_state": {"method": "r²SCAN", "program": "dft", "energy_above_hull_meV_per_atom": 123}, "notes_on_the_results": {"notes": ["By their coarse meshes of k-points, the list's energies can be several meV off.", "Spins are parallel out to 6.51 Å, and opposed in all of the Fe–Fe pairs at 6.69 Å and in none at 7.28 Å. The spins form alternating (001) layers, 6.7 Å apart.", "This is the lowest state found from 13 collinear starts. The list's distances and energies, per Fe, are from rougher runs with fewer k-points, on the structure relaxed from parallel spins. With the two compared states relaxed and with the full k-points, this state lies 9.6 meV per Fe below parallel spins. The list leaves out further states, from +134 up.", "This order ends lower than in the list, after a relaxation that strains the crystal by up to 2.7%."]}}